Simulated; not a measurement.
{"formula": "GaTe", "space_group": "C2/m", "property": "the optical frequencies, with the atoms that move in each", "method": {"name": "lattice dynamics at Γ, starting from the crystal as relaxed in LDA", "program": "our DFT code", "run_in": "LDA", "as_run": ["Our DFT code calculated the vibrations at Γ by perturbation theory in LDA, for the relaxed crystal."], "in_general": "The harmonic frequencies at the zone centre of the primitive cell are calculated in the ground state's own method and magnetic order, for a metal or an insulator. They leave out the longitudinal shift, anharmonicity and the rest of the zone, so they can't show that a crystal is stable. Against 15 or more crystals' measurements, r²SCAN's and HSE06's highest frequency was typically 2 or 3% off, more if soft. Our DFT code gives the force constants, or VASP the forces on displaced atoms, from which our own scripts take them. The scripts impose the crystal's symmetry and the acoustic sum rule, and find the modes."}, "notes": ["Our DFT code calculated the vibrations at Γ by perturbation theory in LDA, for the relaxed crystal."], "structure": {"cell": {"a": 16.884, "b": 4.052, "c": 10.23, "beta": 102.78}, "sites": [["Ga", "4i", 0.0633, 0, 0.0822], ["Ga", "4i", 0.2577, 0, 0.7012], ["Ga", "4i", 0.3636, 0, 0.5795], ["Te", "4i", 0.0382, 0, 0.3306], ["Te", "4i", 0.3445, 0, 0.3181], ["Te", "4i", 0.3413, 0, 0.9515]], "relaxed_in": "LDA", "starting_structure": "a measured one from the Crystallography Open Database"}, "values": {"lowest_optical_vibration_at_Γ_in_cm⁻¹": 40, "highest_vibration_at_Γ_without_the_longitudinal_shift_in_cm⁻¹": 283}, "notes_on_the_results": {"notes": ["Optical vibrations at Γ in cm⁻¹, each with the element that has the largest share of its kinetic energy: 40 (64% Te), 41 (62% Te), 41 (64% Te), 50 (64% Te), 51 (71% Te), 56 (61% Te), 62 (64% Te), 65 (61% Te), 67 (61% Te), 74 (66% Te), 87 (55% Te), 90 (81% Te), 108 (94% Te), 113 (96% Te), 115 (92% Te), 142 (53% Te), 153 (57% Te), 160 (57% Ga), 168 (64% Ga), 169 (63% Ga), 173 (62% Ga), 174 (63% Ga), 178 (64% Ga), 179 (63% Ga), 182 (70% Ga), 197 (71% Ga), 204 (71% Ga), 208 (75% Ga), 211 (73% Ga), 213 (79% Ga), 265 (96% Ga), 275 (95% Ga), 283 (94% Ga). In a polar crystal these are the transverse frequencies.", "Each element's frequency in cm⁻¹, if one of its atoms moved in every primitive cell, all in step, with the other atoms held, as a root mean square over sites and directions: Ga 177 and Te 117. The root mean square of all the frequencies at Γ, with the three acoustic ones as zero, is 150 cm⁻¹."]}, "run_times": {"this_calculation": ["Our DFT code, LDA DFPT Γ-point phonons with their ground state, 2 runs (12 atoms): 17 min (120 k-points) and 96 min (480 k-points) on 16 vCPUs."]}}